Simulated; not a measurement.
{"formula": "MgV3I8", "space_group": "C2/m", "property": "magnetic ordering temperature, exchange couplings and magnons", "method": {"name": "r²SCAN+U+rVV10 (U = 1 eV on V) fit to collinear orders' energies, with a classical Monte Carlo", "program": "The DFT code and UppASD 6.0.2", "known_error": "On oxides and fluorides with a U it was mostly too low, and came within a quarter of the measured ordering temperature for 7 of 9 in our first test but only 1 of 11 in a second, where it gave 0.1 to 2 times the measured one, and it was far too high for a ferromagnetic iodide."}, "notes": ["These values belong to the calculated collinear order, which may well not be the real one, and another order would have others.", "The couplings are from the energies of collinear orders, with the relaxed crystal held. 25 runs were made, in cells of up to 24 atoms. The k-meshes have 15 to 27 points. The order's distortion, which is averaged out of the structure, is left out of these runs too. It lowers the calculated order, so the model can understate that order's stability and its ordering temperature.", "The model leaves out anisotropy, which can hold a collinear order against a small gain.", "The Curie–Weiss temperature is much rougher than an ordering temperature, and can have the wrong sign where couplings compete.", "A coupling's neighbours are the number of such pairs that an atom of its first site has, on average.", "With the same couplings, quantum spins S would have mean-field and Curie–Weiss temperatures (S + 1)/S times as large as these classical ones.", "With a U the couplings and magnons may still be too strong. Classical spins order too low, which can hide that in the temperature.", "An element's sites are numbered as they come in the structure.", "The values leave out spin–orbit coupling.", "The remaining notes are on the crystal's structure and ground state.", "In our tests on five chlorides and bromides, the gap in r²SCAN with a U was up to 1.5 eV too narrow.", "r²SCAN+U+rVV10 can choose the wrong magnetic order, or give one to a crystal that really has none."], "caution": "Some of these results are doubtful; see the notes after them.", "structure": {"cell": {"a": 14.176, "b": 8.215, "c": 8.294, "beta": 124.73}, "sites": [["Mg", "2a", 0, 0, 0], ["V", "2b", 0, 0.5, 0], ["V", "4e", 0.25, 0.25, 0], ["I", "4i", 0.2489, 0, 0.2398], ["I", "4i", 0.2538, 0, 0.7624], ["I", "8j", 0.004, 0.2531, 0.7595]], "relaxed_in": "r²SCAN+U+rVV10 (U = 1 eV on V)", "starting_structure": "a guess, made by putting other elements into another crystal's structure, and relaxing or resizing it with learned potentials"}, "values": {"neel_temperature_K": null, "mean_field_temperature_K": null, "curie_weiss_temperature_K": 6.0, "model_keeps_the_order": false, "magnon_bandwidth_meV": null, "mean_spins_with_what_they_induce_μB": {"V1": 3.0, "V2": 3.0}, "chief_couplings": [{"pair": "V1–V2", "distance_Å": 4.1, "neighbours": 4, "spins": "half opposed", "J_meV": 0.93}, {"pair": "V1–V2", "distance_Å": 7.11, "neighbours": 4, "spins": "half opposed", "J_meV": -0.21}, {"pair": "V1–V2", "distance_Å": 7.22, "neighbours": 4, "spins": "half opposed", "J_meV": 0.08}, {"pair": "V2–V2", "distance_Å": 4.11, "neighbours": 2, "spins": "parallel", "J_meV": 1.46}, {"pair": "V2–V2", "distance_Å": 7.09, "neighbours": 2, "spins": "opposed", "J_meV": -0.14}, {"pair": "V2–V2", "distance_Å": 8.19, "neighbours": 2, "spins": "opposed", "J_meV": -0.4}, {"pair": "V2–V2", "distance_Å": 8.19, "neighbours": 2, "spins": "opposed", "J_meV": -0.28}, {"pair": "V2–V2", "distance_Å": 8.21, "neighbours": 2, "spins": "parallel", "J_meV": -0.32}, {"pair": "V2–V2", "distance_Å": 8.3, "neighbours": 2, "spins": "parallel", "J_meV": -0.14}, {"pair": "V2–V2", "distance_Å": 8.3, "neighbours": 2, "spins": "opposed", "J_meV": -0.06}, {"pair": "V1–V1", "distance_Å": 8.19, "neighbours": 4, "spins": "opposed", "J_meV": -0.33}, {"pair": "V1–V1", "distance_Å": 8.21, "neighbours": 2, "spins": "parallel", "J_meV": -0.42}]}, "ground_state": {"method": "r²SCAN+U+rVV10", "program": "dft", "energy_above_hull_meV_per_atom": 0, "magnetic_order": "antiferromagnetic", "kind_of_order_is_decided_in_this_method": false}, "notes_on_the_results": {"notes": ["They are fitted to E = −Σ J e·e over pairs of unit vectors, so a positive J favours parallel spins. There are 16 couplings, out to 8.3 Å, which take in those of longer bonds. Of the couplings, 4 are too small to tell from none, and taken as none. The fit misses the energies by 0.03 meV per spin, where those energies span 3.5 meV per spin. One of the orders lies 0.11 meV per spin below the calculated order.", "All of one atom's couplings add up to: V1 +0.48, V2 +3.80 meV. In such a sum each counts as positive where it favours this order. In the model, parallel spins lie 0.57 meV per spin above this order, with the structure held.", "Cooled in UppASD, the model ends in a spiral or canted state, 0.48 meV per spin below this order. That gain is 26.2% of the cooled state's energy. In that state the V1–V2 pairs at 4.10 Å that are opposed in this order have a mean cosine of +0.40, and the V1–V2 pairs at 4.10 Å that are parallel in this order have a mean cosine of +0.40.", "In a classical Monte Carlo (UppASD) the cooled state orders at 6.1 K, against 16 K in mean field. Since that state isn't the collinear order that was calculated, neither of its temperatures is given as a value. In one direction its order has next to no stiffness, since its layers or chains are hardly coupled or since couplings cancel, and a lone layer or chain of such spins never quite orders. So the Monte Carlo's figure is only an estimate: the temperature at which the order spreads across the finite sample that was simulated, or across one of its layers. Whether and where the real crystal orders would depend on its anisotropy and on quantum fluctuations, which are left out.", "The remaining notes are on the crystal's structure and ground state.", "The crystal's structure is within 0.1 Å of space group R-3m.", "In its magnetic order, a distortion shifts atoms by up to 0.02 Å, which is averaged out in the structure that is given."]}, "run_times": {"this_property": ["r²SCAN+U+rVV10 single point, 23 runs (spin-polarised): from 12 s to 54 s (both of those: 24 atoms, 18 k-points) on 16 vCPUs, summing to 11 min.", "r²SCAN+U+rVV10 single point, 2 runs (12 atoms, 3×3×3 k-mesh, spin-polarised): 25 s each on 4 vCPUs (Intel Xeon).", "UppASD, classical Heisenberg Monte Carlo temperature scan with the model's ground state (6 spins and 58 couplings per cell, supercells of some thousands of spins): 32 s on 16 vCPUs (AMD EPYC).", "Together these used 3.2 vCPU-hours."]}}